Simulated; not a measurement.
{"formula": "UCo2Zn20", "space_group": "Fd-3m", "property": "magnetic ground state among collinear orders", "method": {"name": "r²SCAN", "program": "dft", "known_error": "On compounds of Ce, Yb and the actinides in our tests, it told rightly whether a magnet has a net moment or is an antiferromagnet in 29 of 41, and gave moments to 30 of 43 that have no magnetic order. Its competing phases and elements may have used any of our builds. Put on one zero, their energies agreed within 0.13 meV per atom in nine of ten, but about one magnetic run in fifty ended in another state."}, "notes": ["The moments are spins alone, and a site's is that within a sphere whose radius is about 0.4 of its atom's shortest bond.", "A label such as Zn1 counts that element's sites, in the structure's order.", "The values with spin–orbit coupling rest on a further run, with no atom moved and the spins started along c. All the others leave it out. A small change in an actinide's spin doesn't show that the coupling matters little.", "The polarisation is averaged over about 0.1 eV.", "Moments that are too large can reverse the polarisation's sign, as they do in iron.", "r²SCAN puts the magnetic metals Cr, Fe and Co too low in energy beside many of their compounds, so one that has been made can seem unstable, most of all where that element is among its competing phases.", "A partly filled 5f shell has several states in r²SCAN, and a calculation can end in one that is up to 0.1 eV per atom above the lowest, with another gap and another ranking of the magnetic orders. In our tests, r²SCAN's volumes for metals with moments on uranium ran from 4% too small to 7% too large.", "The moments on uranium are the spins alone, without the orbital moment, which opposes the spin and is usually as large or larger. The real moments on uranium, and their order, may be quite different, and in many such metals they vanish.", "In our tests r²SCAN made most magnetic metals' net moments too large, a few by over half. A weak moment can be several times too large, and even a large one may not be real.", "DFT can miss strong correlation in the 5f bands of uranium, so the real states at the Fermi level may be quite different."], "caution": "Some of these results are doubtful; see the notes after them.", "values": {"magnetic_order": "ferrimagnetic", "kind_of_order_is_decided_in_this_method": false, "net_moment_μB_per_formula_unit": 2.02, "magnetisation_T": 0.071, "site_moments_μB": {"U": 2.34, "Co": -0.53, "Zn1": [0.07, 0.03]}, "spin_polarisation_at_fermi_level_percent": 17, "with_spin_orbit": {"sizes_of_spin_moments_μB": {"U": 2.14, "Co": 0.41}, "net_spin_moment_μB_per_formula_unit": 1.98}, "without_it_on_the_same_k_points": {"sizes_of_spin_moments_μB": {"U": 2.33, "Co": 0.44}, "net_spin_moment_μB_per_formula_unit": 2.16}, "list_of_orders_from_another_structure_or_filling": [{"order": "parallel spins on U with Co opposed and another filling of the orbitals", "energy_meV_per_magnetic_atom": -33}, {"order": "spins opposed in half of the U–U pairs at 6.01 Å", "energy_meV_per_magnetic_atom": -27}, {"order": "spins opposed in all of the U–U pairs at 6.01 Å", "energy_meV_per_magnetic_atom": -24}, {"order": "parallel spins on U with Co opposed", "energy_meV_per_magnetic_atom": 0}]}, "structure": {"origin_choice": 2, "cell": {"a": 13.881}, "sites": [["U", "8a", 0.125, 0.125, 0.125], ["Co", "16d", 0.5, 0.5, 0.5], ["Zn", "16c", 0, 0, 0], ["Zn", "48f", 0.4891, 0.125, 0.125], ["Zn", "96g", 0.0588, 0.0588, 0.3268]], "relaxed_in": "r²SCAN", "starting_structure": "a calculated one from the Materials Project"}, "measured": ["Measurements find no magnetic order (quoted by Wang et al., arXiv:1008.2235, 2010)."], "ground_state": {"method": "r²SCAN", "program": "dft", "energy_above_hull_meV_per_atom": 11}, "notes_on_the_results": {"notes": ["By their coarse meshes of k-points, the list's energies can be several meV off.", "The runs in the list of orders had another structure, spin state or filling of the orbitals than the ground state, so their energies don't measure the coupling of its spins.", "The magnetic order is undecided, since an order that lay near or below parallel spins in rougher runs has no final run on this structure. The values are for the lowest that has one. Spins are parallel out to 4.91 Å, and opposed in all of the Co–U pairs at 5.75 Å and in none of the U–U pairs at 6.01 Å.", "This is the lowest state found from 13 collinear starts. The list's distances and energies, per U or Co atom, are from rougher runs with fewer k-points, on the structure to which parallel spins first relaxed. With the two compared states relaxed and with the full k-points, the best other state whose large spins aren't parallel lies 10.1 meV per U or Co atom higher. The list leaves out further states, from −12.5 up.", "Parallel spins gain 37 meV per U or Co atom by a distortion that changes the crystal's symmetry, to which an opposed order led. Much of that gain may come from another filling of the f orbitals, and not from the atoms' moves.", "A distortion to a lower symmetry shifts atoms by up to 0.03 Å, which is averaged out in the structure that is given.", "Another order, which lay 12.5 meV per U or Co atom below parallel spins in the rougher runs, has no final run on this state's structure. So their lead may be smaller."]}}